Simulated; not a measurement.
{"what": "Decomposition of Al(CH3)ClF in the gas", "formula": "AlCH3ClF", "about": "The first step by which one uncharged molecule falls into two, in the gas, which competes with atomic layer deposition. Routes of several steps, chains of radicals, reactions between molecules and those on surfaces weren't searched, and any of them can be far faster. The molecule is a precursor, a co-reactant or a possible by-product of a cycle that deposits a conductor, and may never have been made. Formulas show which atoms are joined, and no multiple bonds.", "method": {"program": "The DFT code, in Gaussian basis sets, with all electrons and scalar relativity (X2C), but for the values that are marked as in plane waves.", "search": "The learned potential OrbMol-v2 searched each species' shapes, conformers and spins. It also ranked the breaking of every bond outside a ring, and the usual eliminations, in which an atom or group moves through a ring of up to six to another that then leaves. It sought the saddles of up to six with low products. DFT followed the loss of each ligand from a metal, and what the potential found likeliest of the rest. Retro-ene steps, those that break two bonds of a ring, and most within one alkyl group weren't searched.", "structures": "The lowest few forms of each low spin, and the saddles, were relaxed in PBE0-D3(BJ), which also gave the harmonic vibrations. That used x2c-TZVPPall on C and H, and the energies' basis on other atoms.", "energies": "Single points on those structures, each with a search for lower electronic states, in x2c-TZVPPall (quadruple zeta from K on) with added diffuse functions, and with no counterpoise correction. Open shells are unrestricted, and so is a singlet where that lowers it. Each species has the spin that is lowest in ωB97M-V, which is the main method, and a saddle has the molecule's. ωB97M(2) is a double hybrid, which can fail badly for a partly filled d shell.", "CCSD(T)": "On restricted Hartree–Fock orbitals, in x2c-TZVPPall, plus MP2's change on going to x2c-QZVPPall with added diffuse functions. Hf to Hg instead have cc-pwCVTZ-PP and cc-pwCVQZ-PP, with core potentials. The valence is correlated, with any shells just under it. It isn't extrapolated to a complete basis.", "plane_waves": "Four functionals that are used on metals' surfaces are shown for comparison, and enter no rate. They are PAW single points on the same structures and spins, with 10 Å or more between periodic images, and cutoffs centred on 510 or 570 eV. RPBE has no dispersion, and optB88-vdW is close kin to rev-vdW-DF2, so their agreement shows little.", "thermal_terms": "An ideal gas of rigid rotors with unscaled harmonic vibrations, in one conformer. The entropy of modes under about 100 cm⁻¹ is damped by Grimme's formula. All the methods share these terms, and the spin–orbit shift.", "charges_and_bond_orders": "Intrinsic charges come from the DFT code's own form of intrinsic atomic orbitals, and bond orders are Wiberg–Mayer indices in similar orbitals.", "rates": "A channel with a saddle has transition-state theory's rate, with no tunnelling. One without is a rough ceiling, as no path was calculated: the equilibrium constant, times the rate at which its products would rejoin at every collision of hard spheres 5 Å across. That ceiling and kT/h cap every channel. A barrier to rejoining, a change of spin or the need to line up can make the real rate lower by powers of ten. Each is then slowed to 100 Pa of N2 by Lindemann and Hinshelwood's formula, with strong collisions and harmonic states. They're forward rates alone, and an error of 10 kJ/mol changes one 8-fold at 300 °C. The shared entropies' error can be tenfold too, and isn't in the spread."}, "check_against_measurements": "On 36 measured main-group bond enthalpies (nearly all to H, halogens or alkyls, and none of them to Ga or In), ωB97M-V is off by a mean of 10 kJ/mol (3.1%), and passes the marks that were set beforehand. A check on 9 measured activation energies (of β-hydride elimination from alkyls of B, Al and Ga, and of the decay of SiH4, Si2H6 and GeH4) missed its marks, as only 5 gave a saddle in PBE0. With ωB97M-V added for such saddles, 9 of the same cases give one, and ωB97M-V is off by a mean of 10 kJ/mol (6.3%), and most on Si2H6, whose saddle lies under its products. Its changes between like molecules are 83% off, and too few are clear for a verdict. Those had too few cases like this molecule's fastest channel to check it. Against 5 measured rates of silanes' and aluminium alkyls' eliminations at high pressure, the rates were off by a mean factor of 18.1 in ωB97M-V, 19.8 in PBE0-D3(BJ) and 86.0 in r²SCAN-D4. As free-energy barriers, in ωB97M-V, 8 differences between them of over 0.2 eV (0.68 on average) were 29% off, and 100% had the right sign. So ωB97M-V missed our pass mark (tenfold, with differences under 50% off and 85% right in sign). No transition metal's rate was checked, nor the slowing at low pressure.", "searched": {"starts_of_the_molecule": 28, "channels_ranked_by_the_learned_potential": 9, "saddles_sought": 2, "saddles_that_it_found": 2}, "doubts": ["Some of these results are doubtful; see the notes after them."], "channels": [{"reaction": "Al(CH3)ClF → AlClF + CH3", "how": "a ligand leaves the metal", "products_less_the_molecule": {"enthalpy_at_298_K_kJ_per_mol": {"ωB97M-V": 362.5, "PBE0-D3(BJ)": 340.3, "r²SCAN-D4": 326.8, "ωB97M(2)": 354.8, "CCSD(T)": 351.3}, "agreement": "They agree on its sign, and span 36 kJ/mol, or 10% of ωB97M-V's.", "the_same_in_plane_waves": {"rev-vdW-DF2": 332.8, "r²SCAN+rVV10": 326.7, "optB88-vdW": 329.9, "RPBE": 312.8}, "PBE0-D3(BJ)_entropy_at_298_K_and_1_bar_J_per_mol_K": 147}, "ceiling_on_the_forward_rate_at_300_°C": {"log10_per_s_in_100_Pa_of_N2": {"ωB97M-V": -15.5, "PBE0-D3(BJ)": -13.6, "r²SCAN-D4": -12.5, "ωB97M(2)": -14.8, "CCSD(T)": -14.5}, "in_ωB97M-V": {"at_high_pressure": {"log10_per_s": -15.2, "Arrhenius_energy_kJ_per_mol": 362, "log10_of_the_prefactor_per_s": 17.8}, "log10_of_the_share_of_10_Pa_of_this_reactant_that_this_step_alone_would_split_at_equilibrium": -10.6}}}, {"reaction": "Al(CH3)ClF → AlF + CH3Cl", "how": "Cl moves from Al to C, in a form in which a ligand has partly or wholly let go of the metal", "products_less_the_molecule": {"enthalpy_at_298_K_kJ_per_mol": {"ωB97M-V": 276.0, "PBE0-D3(BJ)": 285.4, "r²SCAN-D4": 308.2, "ωB97M(2)": 276.7, "CCSD(T)": 284.3}, "agreement": "They agree on its sign, and span 32 kJ/mol, or 12% of ωB97M-V's.", "the_same_in_plane_waves": {"rev-vdW-DF2": 260.5, "r²SCAN+rVV10": 308.0, "optB88-vdW": 264.5, "RPBE": 255.7}, "PBE0-D3(BJ)_entropy_at_298_K_and_1_bar_J_per_mol_K": 118}, "saddle": {"notes": "It's the lowest of 16 tries with the learned potential, refined in PBE0-D3(BJ). It was followed downhill to both sides in PBE0-D3(BJ). At the saddle these bonds of the molecule are already open: Al–C (2.73 Å). So it may join an isomer of the molecule to a complex of the products. The opening's own barrier wasn't calculated, which makes the rate a ceiling for this route, and another molecule's saddle may be of another kind.", "over_the_molecule": {"enthalpy_at_298_K_kJ_per_mol": {"ωB97M-V": 434.3, "PBE0-D3(BJ)": 418.8, "r²SCAN-D4": 415.5, "ωB97M(2)": 440.6, "CCSD(T)": 436.4}, "agreement": "They agree on its sign, and span 25 kJ/mol, or 6% of ωB97M-V's.", "the_same_in_plane_waves": {"rev-vdW-DF2": 376.5, "r²SCAN+rVV10": 413.9, "optB88-vdW": 377.4, "RPBE": 382.9}, "PBE0-D3(BJ)_entropy_at_298_K_and_1_bar_J_per_mol_K": 8}, "in_PBE0-D3(BJ)": {"imaginary_wavenumber_cm⁻¹": 757, "breaking": [{"bond": "Al–Cl", "length_Å": 2.299, "PBE0_order": 0.7}, {"bond": "Al–C", "length_Å": 2.731, "PBE0_order": 0.39}], "forming": [{"bond": "C–Cl", "length_Å": 2.268, "PBE0_order": 0.5}], "atoms_Å": "Al 0.000 0.000 0.000; C -1.955 1.309 -1.388; H -1.572 2.210 -0.930; H -3.022 1.268 -1.548; H -1.352 0.837 -2.154; Cl -2.274 -0.224 0.254; F 0.337 -1.189 -1.123"}}, "ceiling_on_the_forward_rate_at_300_°C": {"log10_per_s_in_100_Pa_of_N2": {"ωB97M-V": -26.2, "PBE0-D3(BJ)": -24.7, "r²SCAN-D4": -24.4, "ωB97M(2)": -26.7, "CCSD(T)": -26.4}, "in_ωB97M-V": {"at_high_pressure": {"log10_per_s": -26.2, "Arrhenius_energy_kJ_per_mol": 438, "log10_of_the_prefactor_per_s": 13.7}, "log10_of_the_share_of_10_Pa_of_this_reactant_that_this_step_alone_would_split_at_equilibrium": -7.5}}}, {"reaction": "Al(CH3)ClF → AlCl + CH3F", "how": "F and C join and leave the same Al", "products_less_the_molecule": {"enthalpy_at_298_K_kJ_per_mol": {"ωB97M-V": 331.6, "PBE0-D3(BJ)": 336.5, "r²SCAN-D4": 361.8, "ωB97M(2)": 334.2, "CCSD(T)": 344.1}, "agreement": "They agree on its sign, and span 30 kJ/mol, or 9% of ωB97M-V's.", "the_same_in_plane_waves": {"rev-vdW-DF2": 320.6, "r²SCAN+rVV10": 365.4, "optB88-vdW": 325.0, "RPBE": 311.5}, "PBE0-D3(BJ)_entropy_at_298_K_and_1_bar_J_per_mol_K": 119}, "saddle": {"notes": "It's the lowest of 16 tries with the learned potential, refined in PBE0-D3(BJ). It was followed downhill to both sides in PBE0-D3(BJ).", "over_the_molecule": {"enthalpy_at_298_K_kJ_per_mol": {"ωB97M-V": 434.0, "PBE0-D3(BJ)": 426.9, "r²SCAN-D4": 424.0, "ωB97M(2)": 438.8, "CCSD(T)": 443.5}, "agreement": "They agree on its sign, and span 19 kJ/mol, or 4% of ωB97M-V's.", "the_same_in_plane_waves": {"rev-vdW-DF2": 383.6, "r²SCAN+rVV10": 424.4, "optB88-vdW": 385.4, "RPBE": 387.8}, "PBE0-D3(BJ)_entropy_at_298_K_and_1_bar_J_per_mol_K": 6}, "in_PBE0-D3(BJ)": {"imaginary_wavenumber_cm⁻¹": 785, "breaking": [{"bond": "Al–F", "length_Å": 1.799, "PBE0_order": 0.48}, {"bond": "Al–C", "length_Å": 2.682, "PBE0_order": 0.5}], "forming": [{"bond": "C–F", "length_Å": 1.835, "PBE0_order": 0.37}], "atoms_Å": "Al 0.000 0.000 0.000; C 0.131 1.943 -1.843; H -0.105 2.615 -1.031; H -0.709 1.446 -2.305; H 0.963 2.206 -2.479; Cl 0.945 -1.617 1.041; F 1.220 0.635 -1.159"}}, "forward_rate_at_300_°C": {"log10_per_s_in_100_Pa_of_N2": {"ωB97M-V": -26.2, "PBE0-D3(BJ)": -25.6, "r²SCAN-D4": -25.3, "ωB97M(2)": -26.7, "CCSD(T)": -27.1}, "in_ωB97M-V": {"at_high_pressure": {"log10_per_s": -26.2, "Arrhenius_energy_kJ_per_mol": 437, "log10_of_the_prefactor_per_s": 13.6}, "log10_of_the_share_of_10_Pa_of_this_reactant_that_this_step_alone_would_split_at_equilibrium": -10.0}}}, {"reaction": "Al(CH3)ClF → Al(CH3)F + Cl", "how": "a ligand leaves the metal", "products_less_the_molecule": {"enthalpy_at_298_K_kJ_per_mol": {"ωB97M-V": 507.3, "PBE0-D3(BJ)": 487.3, "r²SCAN-D4": 492.8, "ωB97M(2)": 499.0, "CCSD(T)": 497.4}, "agreement": "They agree on its sign, and span 20 kJ/mol, or 4% of ωB97M-V's.", "the_same_in_plane_waves": {"rev-vdW-DF2": 479.4, "r²SCAN+rVV10": 493.2, "optB88-vdW": 477.1, "RPBE": 459.5}, "spin–orbit_shift_within_those_kJ_per_mol (only degenerate radicals' and atoms' first-order lowering)": -3.7, "PBE0-D3(BJ)_entropy_at_298_K_and_1_bar_J_per_mol_K": 129}, "ceiling_on_the_forward_rate_at_300_°C": {"log10_per_s_in_100_Pa_of_N2": {"ωB97M-V": -29.6, "PBE0-D3(BJ)": -27.8, "r²SCAN-D4": -28.3, "ωB97M(2)": -28.8, "CCSD(T)": -28.7}, "in_ωB97M-V": {"at_high_pressure": {"log10_per_s": -29.6, "Arrhenius_energy_kJ_per_mol": 506, "log10_of_the_prefactor_per_s": 16.5}, "log10_of_the_share_of_10_Pa_of_this_reactant_that_this_step_alone_would_split_at_equilibrium": -17.7}}}, {"reaction": "Al(CH3)ClF → Al(CH3)Cl + F", "how": "a ligand leaves the metal", "products_less_the_molecule": {"enthalpy_at_298_K_kJ_per_mol": {"ωB97M-V": 659.0, "PBE0-D3(BJ)": 629.5, "r²SCAN-D4": 642.6, "ωB97M(2)": 653.2, "CCSD(T)": 659.4}, "agreement": "They agree on its sign, and span 30 kJ/mol, or 5% of ωB97M-V's.", "the_same_in_plane_waves": {"rev-vdW-DF2": 658.0, "r²SCAN+rVV10": 648.7, "optB88-vdW": 655.4, "RPBE": 620.9}, "spin–orbit_shift_within_those_kJ_per_mol (only degenerate radicals' and atoms' first-order lowering)": -1.7, "PBE0-D3(BJ)_entropy_at_298_K_and_1_bar_J_per_mol_K": 134}, "ceiling_on_the_forward_rate_at_300_°C": {"log10_per_s_in_100_Pa_of_N2": {"ωB97M-V": -43.1, "PBE0-D3(BJ)": -40.4, "r²SCAN-D4": -41.6, "ωB97M(2)": -42.5, "CCSD(T)": -43.1}, "in_ωB97M-V": {"at_high_pressure": {"log10_per_s": -43.1, "Arrhenius_energy_kJ_per_mol": 658, "log10_of_the_prefactor_per_s": 16.9}, "log10_of_the_share_of_10_Pa_of_this_reactant_that_this_step_alone_would_split_at_equilibrium": -24.5}}}], "these_channels_together": {"conditions": "10 Pa of the vapour in 100 Pa of N2. In ωB97M-V at 300 °C the fastest is Al(CH3)ClF → AlClF + CH3, which has only a ceiling. It's for single molecules, with no oligomer counted.", "fastest_of_them_at_300_°C": "the same in every method", "log10_of_the_ceiling_on_the_forward_rate_per_s": {"100 °C": {"ωB97M-V": -33.0, "PBE0-D3(BJ)": -29.9, "r²SCAN-D4": -28.0, "ωB97M(2)": -31.9, "CCSD(T)": -31.4}, "200 °C": {"ωB97M-V": -22.3, "PBE0-D3(BJ)": -19.9, "r²SCAN-D4": -18.5, "ωB97M(2)": -21.5, "CCSD(T)": -21.1}, "300 °C": {"ωB97M-V": -15.5, "PBE0-D3(BJ)": -13.6, "r²SCAN-D4": -12.5, "ωB97M(2)": -14.8, "CCSD(T)": -14.5}, "400 °C": {"ωB97M-V": -10.8, "PBE0-D3(BJ)": -9.3, "r²SCAN-D4": -8.4, "ωB97M(2)": -10.3, "CCSD(T)": -10.1}}, "spread_across_methods_in_powers_of_ten": {"100 °C": 4.9, "200 °C": 3.8, "300 °C": 3.0, "400 °C": 2.4}, "°C_at_which_the_ceiling_on_the_forward_rate_reaches_0.01_per_s": {"ωB97M-V": 770, "PBE0-D3(BJ)": 715, "r²SCAN-D4": 680, "ωB97M(2)": 750, "CCSD(T)": 740}, "°C_at_which_Al(CH3)ClF → AlClF + CH3_alone_would_split_1%_of_10_Pa_of_its_reactant_at_equilibrium": {"ωB97M-V": "over 800", "PBE0-D3(BJ)": "over 800", "r²SCAN-D4": "over 800", "ωB97M(2)": "over 800", "CCSD(T)": "over 800"}}, "species": [{"species": "Al(CH3)ClF", "spin_in_ωB97M-V": "singlet", "in_PBE0-D3(BJ)": {"ligands": [{"ligand": "CH3", "count": 1, "distances_Å": {"Al–C": [1.925]}, "summed_bond_order": 0.84, "intrinsic_charge_e": -0.35}, {"ligand": "Cl", "count": 1, "distances_Å": {"Al–Cl": [2.088]}, "summed_bond_order": 0.96, "intrinsic_charge_e": -0.38}, {"ligand": "F", "count": 1, "distances_Å": {"Al–F": [1.645]}, "summed_bond_order": 0.65, "intrinsic_charge_e": -0.6}], "centre's_charge_e": {"intrinsic": 1.34, "Bader": 2.4}, "dipole_moment_D": 2.2, "highest_filled_level_eV": -9.05, "orbital_gap_eV": 8.13, "zero_point_energy_kJ_per_mol": 104.2, "entropy_at_298_K_J_per_mol_K": 331, "atoms_Å": "Al 0.000 0.000 0.000; C -0.945 1.428 -0.881; H -1.086 2.265 -0.192; H -1.939 1.103 -1.195; H -0.402 1.796 -1.752; Cl -0.901 -1.233 1.423; F 1.584 -0.307 -0.322"}}, {"species": "AlClF", "spin_in_ωB97M-V": "doublet", "in_PBE0-D3(BJ)": {"ligands": [{"ligand": "Cl", "count": 1, "distances_Å": {"Al–Cl": [2.1]}, "summed_bond_order": 1.02, "intrinsic_charge_e": -0.36}, {"ligand": "F", "count": 1, "distances_Å": {"Al–F": [1.648]}, "summed_bond_order": 0.68, "intrinsic_charge_e": -0.6}], "centre's_charge_e": {"intrinsic": 0.97, "Bader": 1.7}, "atoms_Å": "Al 0.000 0.000 0.000; Cl 0.920 1.064 1.559; F 0.110 -1.644 -0.021"}}, {"species": "CH3", "spin_in_ωB97M-V": "doublet", "in_PBE0-D3(BJ)": {"bond_lengths_Å": {"C–H": [1.08]}, "atoms_Å": "C 0.000 0.000 0.000; H 0.208 0.568 0.894; H -0.318 -1.029 0.076; H 0.110 0.460 -0.970"}}, {"species": "Al(CH3)F", "spin_in_ωB97M-V": "doublet", "in_PBE0-D3(BJ)": {"ligands": [{"ligand": "CH3", "count": 1, "distances_Å": {"Al–C": [1.964]}, "summed_bond_order": 0.88, "intrinsic_charge_e": -0.35}, {"ligand": "F", "count": 1, "distances_Å": {"Al–F": [1.662]}, "summed_bond_order": 0.68, "intrinsic_charge_e": -0.61}], "centre's_charge_e": {"intrinsic": 0.96, "Bader": 1.59}, "atoms_Å": "Al 0.000 0.000 0.000; C 0.825 1.780 -0.108; H 0.170 2.524 -0.560; H 1.094 2.107 0.900; H 1.744 1.709 -0.697; F 0.931 -1.201 0.671"}}, {"species": "Cl", "spin_in_ωB97M-V": "doublet"}, {"species": "Al(CH3)Cl", "spin_in_ωB97M-V": "doublet", "in_PBE0-D3(BJ)": {"ligands": [{"ligand": "CH3", "count": 1, "distances_Å": {"Al–C": [1.962]}, "summed_bond_order": 0.88, "intrinsic_charge_e": -0.34}, {"ligand": "Cl", "count": 1, "distances_Å": {"Al–Cl": [2.122]}, "summed_bond_order": 0.99, "intrinsic_charge_e": -0.39}], "centre's_charge_e": {"intrinsic": 0.73, "Bader": 1.53}, "atoms_Å": "Al 0.000 0.000 0.000; C -0.982 -0.572 1.599; H -0.398 -0.479 2.515; H -1.286 -1.615 1.474; H -1.889 0.033 1.691; Cl -1.047 -0.148 -1.840"}}, {"species": "F", "spin_in_ωB97M-V": "doublet"}, {"species": "AlF", "spin_in_ωB97M-V": "singlet", "in_PBE0-D3(BJ)": {"ligands": [{"ligand": "F", "count": 1, "distances_Å": {"Al–F": [1.666]}, "summed_bond_order": 0.71, "intrinsic_charge_e": -0.62}], "centre's_charge_e": {"intrinsic": 0.62, "Bader": 0.92}, "atoms_Å": "Al 0.000 0.000 0.000; F 0.806 0.757 1.246"}}, {"species": "CH3Cl", "spin_in_ωB97M-V": "singlet", "in_PBE0-D3(BJ)": {"bond_lengths_Å": {"C–H": [1.09], "C–Cl": [1.77]}, "atoms_Å": "C 0.000 0.000 0.000; H 0.423 0.991 0.134; H -1.004 0.070 -0.408; H 0.633 -0.596 -0.652; Cl -0.089 -0.795 1.583"}}, {"species": "AlCl", "spin_in_ωB97M-V": "singlet", "in_PBE0-D3(BJ)": {"ligands": [{"ligand": "Cl", "count": 1, "distances_Å": {"Al–Cl": [2.147]}, "summed_bond_order": 1.04, "intrinsic_charge_e": -0.4}], "centre's_charge_e": {"intrinsic": 0.4, "Bader": 0.85}, "atoms_Å": "Al 0.000 0.000 0.000; Cl 1.008 1.030 1.591"}}, {"species": "CH3F", "spin_in_ωB97M-V": "singlet", "in_PBE0-D3(BJ)": {"bond_lengths_Å": {"C–H": [1.09], "C–F": [1.38]}, "atoms_Å": "C 0.000 0.000 0.000; H 0.364 0.997 0.251; H -1.012 0.064 -0.404; H 0.664 -0.466 -0.730; F -0.021 -0.770 1.142"}}], "relaxed_again_in_plane_waves": {"method": "From the same search, relaxed in rev-vdW-DF2 with the spin held, and with vibrations by finite differences. Its entropy is harmonic, at 1 bar, with softer modes raised to 50 cm⁻¹.", "species": [{"species": "Al(CH3)ClF", "in_rev-vdW-DF2": {"spin": "singlet", "entropy_at_298_K_J_per_mol_K": 335, "wavenumbers_cm⁻¹_(imaginary_as_negative)": "-37 152 200 202 456 647 663 706 840 1194 1403 1404 2950 3020 3042"}}]}, "notes_on_the_results": {"doubts": ["CCSD(T) is unsure for the saddle of Al(CH3)ClF → AlF + CH3Cl, whose T1 diagnostic is 0.041.", "The DFT code warned of the saddle of Al(CH3)ClF → AlF + CH3Cl in ωB97M-V (changed spin), so that method's value is less sure.", "The DFT code warned of the saddle of Al(CH3)ClF → AlF + CH3Cl in ωB97M(2) (changed spin), so that method's value is less sure.", "The DFT code warned of the saddle of Al(CH3)ClF → AlF + CH3Cl in r²SCAN-D4 (changed spin), so that method's value is less sure.", "The DFT code warned of the saddle of Al(CH3)ClF → AlCl + CH3F in ωB97M-V (changed spin), so that method's value is less sure.", "The DFT code warned of the saddle of Al(CH3)ClF → AlCl + CH3F in ωB97M(2) (changed spin), so that method's value is less sure.", "The DFT code warned of the saddle of Al(CH3)ClF → AlCl + CH3F in r²SCAN-D4 (changed spin), so that method's value is less sure."]}, "run_times": ["search over shapes, conformers and spins, with the learned potential OrbMol-v2, 9 runs (2 to 7 atoms): 12 to 31 s each on 4 vCPUs (AMD EPYC, Intel Xeon).", "rev-vdW-DF2 relaxations and vibrations in plane waves, in the DFT code (7 atoms): 717 s on 8 vCPUs (AMD EPYC).", "single points in four functionals in plane waves, in the DFT code, 14 runs (1 to 7 atoms): 52 to 533 s each on 8 vCPUs (AMD EPYC, Intel Xeon).", "PBE0-D3(BJ) relaxations and vibrations, in the DFT code, 11 runs (1 to 7 atoms): 5 to 80 s each on 4 vCPUs (AMD EPYC).", "single points in four functionals, with PBE0's charges and bond orders, in the DFT code, 13 runs (1 to 7 atoms): 4 to 88 s each on 4 vCPUs (AMD EPYC).", "survey of the ways to fall apart, with the learned potential OrbMol-v2 (7 atoms): 38 s on 4 vCPUs (AMD EPYC).", "CCSD(T) in a triple-zeta basis, and MP2 in a quadruple-zeta one, in the DFT code, 4 runs (6 to 7 atoms): 12 to 21 s each on 8 vCPUs (AMD EPYC).", "CCSD(T) in a triple-zeta basis, and MP2 in a quadruple-zeta one, in the DFT code, 9 runs (1 to 6 atoms): 3 to 24 s each on 4 vCPUs (AMD EPYC).", "search for a saddle point, with the learned potential OrbMol-v2, 2 runs (7 atoms): 73 to 86 s each on 4 vCPUs (AMD EPYC).", "PBE0-D3(BJ) saddle search and vibrations, in the DFT code, 2 runs (7 atoms): 229 to 267 s each on 4 vCPUs (AMD EPYC)."]}